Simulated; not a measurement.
{"formula": "FePtSbO6", "space_group": "P-31c", "property": "band gap and magnetic moments under pressure", "method": {"name": "r²SCAN+U (U = 2.5 eV on Fe), from cells of slightly less and more volume with the shape and atoms relaxed, at 0 K", "program": "dft", "known_error": "In our tests of r²SCAN on nine mostly stiff crystals without moments, the gap's dE/d ln V was on average 1.0 eV from the measured one and its dE/dP 7 meV per GPa, though a soft crystal's error per GPa can be many times that, and those tests say nothing of a magnet's slopes."}, "notes": ["The slopes leave out spin–orbit coupling, which can change them.", "The remaining notes are on the crystal's structure and ground state.", "In our tests on oxides, the gap in r²SCAN with a U missed measured ones by 0.5 eV on average, and was about as often too wide as too narrow.", "r²SCAN+U can choose the wrong magnetic order, or give one to a crystal that really has none."], "values": {"gap_slope_with_pressure_meV_per_GPa": 16.0, "gap_slope_with_log_volume_eV": -2.93, "least_direct_gap_slope_with_log_volume_eV": -3.19, "log_moment_slope_with_log_volume": 0.02, "hydrostatic_bulk_modulus_GPa": 183}, "structure": {"cell": {"a": 5.134, "c": 8.672}, "sites": [["Fe", "2b", 0, 0, 0], ["Pt", "2c", "1/3", "2/3", 0.25], ["Sb", "2d", "2/3", "1/3", 0.25], ["O", "12i", 0.0025, 0.3404, 0.6277]], "relaxed_in": "r²SCAN+U (U = 2.5 eV on Fe)", "starting_structure": "a calculated one from the Alexandria database"}, "ground_state": {"method": "r²SCAN+U", "program": "dft", "energy_above_hull_meV_per_atom": 64, "band_gap_eV": 1.57, "band_gap_with_spin_orbit_eV": 1.54, "magnetic_order": "antiferromagnetic"}, "notes_on_the_results": {"notes": ["With 2% less and more volume (steps of 0.02 in ln V), and the shape and atoms relaxed, in the same magnetic order, the pressure changes by +3.83 and −3.49 GPa, which is a bulk modulus of 183 GPa. Each 1% of volume changes a by 0.19% and c by 0.62%.", "The r²SCAN+U gap changes by +57 meV when squeezed and by −60 meV when stretched, so dE/d ln V is −2.93 eV and dE/dP is 16.0 meV per GPa.", "The least direct gap changes by +63 meV when squeezed and by −65 meV when stretched, so its dE/d ln V is −3.19 eV and its dE/dP is 17.4 meV per GPa.", "The integral of the spin density's size, which is 0.54 μB per atom, changes by −0.05% when squeezed and by +0.05% when stretched, so d ln m/d ln V is 0.02."]}, "run_times": {"this_property": ["r²SCAN+U relaxation in a fixed cell, 5 runs (18 atoms, 320 k-points, spin-polarised): from 18 s (1 step) to 42 s (4 steps) on 16 vCPUs (AMD EPYC), summing to 2.5 min.", "r²SCAN+U single point with band energies, 3 runs (18 atoms, 320 k-points, spin-polarised): from 16 s (bands at 33 k-points) to 23 s (bands at 34 k-points) on 16 vCPUs (AMD EPYC), summing to 57 s.", "Together these used 55 vCPU-minutes."]}}